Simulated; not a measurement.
{"formula": "CsYHgSe3", "space_group": "Cmcm", "property": "relaxed structure and ground state", "method": {"name": "optB86b-vdW", "program": "VASP 6.6.1", "in_general": "The crystal is relaxed with density functional theory in VASP, a plane-wave PAW code, using optB86b-vdW, a nonlocal van der Waals functional, with spin. DFT starts from a learned potential's guess (PET-MAD or PET-OMat) where that lies near the starting structure, and from the starting structure too where the guess goes far. A few collinear magnetic orders are tried wherever a moment survives, and the relaxation keeps the starting symmetry unless such an order lowers it. All this is at 0 K, for perfectly ordered crystals, without zero-point energy, spin–orbit coupling or a Hubbard U. VASP gives the energies, forces and stresses, and our own optimiser moves the atoms and the cell, with the stress corrected for the finite cutoff."}, "values": {"volume_Å3_per_atom": 30.77, "density_g_per_cm3": 5.93, "formation_energy_eV_per_atom": -1.288, "band_gap_eV": 1.34, "least_direct_gap_eV": 1.34, "magnetic_order": "none"}, "structure": {"cell": {"a": 4.237, "b": 15.823, "c": 11.017}, "sites": [["Cs", "4c", 0, 0.2545, 0.25], ["Y", "4a", 0, 0, 0], ["Hg", "4c", 0, 0.5474, 0.25], ["Se", "4c", 0, 0.9374, 0.25], ["Se", "8f", 0, 0.377, 0.5388]], "relaxed_in": "optB86b-vdW", "starting_structure": "a measured one from the Crystallography Open Database", "before_relaxation": {"space_group": "Cmcm", "cell": {"a": 4.223, "b": 15.839, "c": 10.997}, "sites": [["Cs", "4c", 0, 0.2563, 0.25], ["Y", "4a", 0, 0, 0], ["Hg", "4c", 0, 0.5472, 0.25], ["Se", "4c", 0, 0.9399, 0.25], ["Se", "8f", 0, 0.3784, 0.5416]]}}, "measured": ["Measured at 153 K: a = 4.223 Å, b = 15.839 Å and c = 10.997 Å (Mitchell et al., Inorganic Chemistry, 2003; COD 4313795). The relaxed volume is 0.4% larger. In the measured cell, the relaxed fractional coordinates put every atom within 0.04 Å of its measured place."], "notes_on_the_results": {"notes": ["Relaxed CsYHgSe₃: space group Cmcm, 12 atoms in the primitive cell, 30.77 Å³ per atom, 5.93 g/cm³", "Neighbours: Cs has 8 Se (2 at 3.59, 2 at 3.72 and 4 at 3.77 Å). Y has 6 Se (4 at 2.91 and 2 at 2.93 Å) [YSe₆ octahedron, angles 85 to 95°]. Hg has 4 Se (2 at 2.62 and 2 at 2.74 Å) [HgSe₄ tetrahedron, angles 101 to 126°]. Se1 has 2 Hg at 2.74 Å, 2 Y at 2.93 Å and 2 Cs at 3.59 Å. Se2 has 1 Hg at 2.62 Å, 2 Y at 2.91 Å and 3 Cs (1 at 3.72 and 2 at 3.77 Å). The shortest Y–Hg distance is 3.55 Å and Cs–Hg 3.90 Å.", "Formation energy: −1.288 eV per atom, from bcc Cs (space group Im-3m), hcp Y (space group P6_3/mmc), β-Hg (space group I4/mmm; optB86b-vdW puts this form 20 meV per atom lower than α-Hg) and trigonal Se (space group P3_121).", "Magnetism: no moments survive from a start with parallel spins.", "Band gap (optB86b-vdW): 1.34 eV, direct, at Γ."]}, "run_times": {"this_calculation": ["VASP, optB86b-vdW single point, 2 runs (12 atoms): 86 s (20 k-points, spin-polarised, light settings) and 2.1 min (81 k-points) on 16 vCPUs.", "The learned potential PET-OMat, finite-difference Hessian to precondition DFT's relaxation (12 atoms): 9 s on 4 vCPUs (Intel Xeon).", "VASP, optB86b-vdW relaxation (12 atoms, 20 k-points, 5 steps): 8.4 min on 16 vCPUs (Intel Xeon).", "VASP, optB86b-vdW single point with band energies (12 atoms, 24 k-points, bands at 53 k-points): 2.4 min on 16 vCPUs (AMD EPYC).", "Together these used 3.8 vCPU-hours."]}}